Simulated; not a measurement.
{"formula": "Sr3AgIn3", "space_group": "C2/m", "property": "plasma frequency and Fermi velocity", "method": {"name": "r²SCAN", "program": "The DFT code and BoltzTraP2 26.3.1", "known_error": "In our tests on 28 metals, its plasma frequencies missed the measured ones by 13% in the median and were mostly too high, most of all in the magnets Fe and FeSn, at 1.7 and 2.6 times the measured."}, "notes": ["BoltzTraP2 interpolated the bands from 2998 irreducible k-points. The sums over the Fermi surface are at 300 K, without spin–orbit coupling. The plasma frequency is Drude's, unscreened. All electrons are taken to have one mean free path λ, which isn't calculated. Correlations that make electrons heavier are left out."], "values": {"plasma_frequency_eV": 2.84, "rms_fermi_velocity_1e5_m_per_s": 3.77, "resistivity_times_mean_free_path_1e-16_ohm_m2": 28.4, "lowest_plasma_frequency_eV": 1.55, "highest_plasma_frequency_eV": 4.29, "resistivity_times_mean_free_path_along_best_axis_1e-16_ohm_m2": 13.8, "resistivity_times_mean_free_path_along_worst_axis_1e-16_ohm_m2": 70.0}, "structure": {"cell": {"a": 12.543, "b": 4.327, "c": 17.227, "beta": 105.01}, "sites": [["Sr", "4i", 0.0008, 0, 0.3851], ["Sr", "4i", 0.1205, 0, 0.924], ["Sr", "4i", 0.2306, 0, 0.2325], ["Ag", "4i", 0.3045, 0, 0.6295], ["In", "4i", 0.3166, 0, 0.4616], ["In", "4i", 0.4007, 0, 0.9234], ["In", "4i", 0.4886, 0, 0.7718]], "relaxed_in": "r²SCAN", "starting_structure": "a calculated one from the Alexandria database"}, "ground_state": {"method": "r²SCAN", "program": "dft", "energy_above_hull_meV_per_atom": 37, "magnetic_order": "none"}, "notes_on_the_results": {"notes": ["The plasma frequency is 4.29 eV along b, 1.83 at 10° from the normal to the bc plane and 1.55 at 10° from c, with a root mean square of 2.84. On their own k-mesh, these sums have 0.70 states per eV and atom at the Fermi level.", "The resistivity times λ is 13.8 × 10⁻¹⁶ Ω m² along b, 52.3 at 14° from [101] and 70.0 at 4° from [10−1], with a harmonic mean of 28.4."]}, "run_times": {"this_property": ["r²SCAN single point with band energies, 10 runs (14 atoms, 120 k-points): from 20 s (bands at 60 k-points) to 2.4 min (bands at 1,499 k-points) on 16 vCPUs (AMD EPYC), summing to 9.7 min.", "BoltzTraP2, band interpolation and Boltzmann transport, 5 runs (14 atoms, 9 bands): from 3 s (60 irreducible k-points) to 52 s (2,998 irreducible k-points) on 4 vCPUs (AMD EPYC), summing to 69 s.", "Together these used 2.7 vCPU-hours."]}}